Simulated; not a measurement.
{"material": "amorphous Mg₄₅Ca₃₆Zr₁₉", "nominal_atomic_percent": {"Ca": 36.0, "Mg": 45.0, "Zr": 19.0}, "how_its_cells_were_made": "The learned potential PET-MAD-S 1.6 cooled 6 melts of about 100 atoms (starting temperature 1900 to 2000 K) at 20 to 22 K/ps, with its pressure corrected to DFT's, to 45% of their starting temperature, and then to 300 K in a few ps. VASP, in r²SCAN at one k-point, without spin, then relaxed each glass's atoms and volume at 0 K. So fast a quench leaves more disorder than a real glass has, and the composition may really crystallise or unmix.", "caution": "Some of these results are doubtful; see the notes after them.", "cell": "Number 5 of 6. One cell's values scatter about the glass's.", "atoms_in_the_cell": {"Ca": 36, "Mg": 45, "Zr": 19}, "structure": {"method": "A learned potential's quench, relaxed in r²SCAN by VASP.", "cubic_cell_side_angstrom": 14.373, "positions_angstrom": {"Ca": [[7.58, 9.45, 1.64], [0.11, 12.95, 0.37], [1.46, 3.61, 6.81], [3.58, 3.03, 10.12], [3.63, 5.86, 5.0], [3.62, 4.19, 1.68], [3.18, 6.67, 8.7], [11.68, 2.93, 2.46], [5.54, 14.11, 7.86], [8.76, 12.12, 12.86], [6.3, 3.73, 12.59], [0.63, 12.94, 4.59], [3.42, 10.46, 8.76], [14.19, 10.89, 7.91], [12.62, 6.15, 0.49], [13.97, 6.55, 6.63], [1.72, 0.16, 7.78], [3.28, 1.49, 4.57], [10.0, 0.91, 8.65], [11.01, 0.35, 14.2], [13.91, 2.6, 13.77], [14.26, 9.27, 14.32], [1.7, 9.1, 5.38], [3.42, 11.31, 13.77], [10.78, 11.65, 8.84], [9.84, 4.14, 13.55], [3.08, 1.34, 13.75], [5.94, 0.3, 11.57], [12.96, 13.67, 11.02], [2.62, 13.43, 10.98], [3.46, 7.91, 1.03], [4.02, 11.88, 5.49], [10.66, 0.88, 5.23], [1.73, 5.45, 12.72], [8.54, 12.96, 2.31], [14.14, 7.88, 10.42]], "Mg": [[0.58, 10.92, 11.48], [3.12, 13.66, 2.07], [12.89, 14.04, 7.48], [13.93, 1.61, 5.09], [6.29, 14.1, 4.43], [4.88, 8.96, 3.88], [9.58, 3.78, 7.3], [11.38, 11.22, 0.68], [12.77, 5.12, 11.82], [11.81, 10.26, 11.8], [0.54, 1.95, 10.67], [0.32, 4.42, 3.52], [5.88, 13.17, 0.07], [7.65, 1.86, 6.16], [7.81, 1.17, 14.36], [7.11, 2.52, 9.15], [8.45, 1.72, 2.94], [12.13, 13.41, 2.86], [6.41, 6.61, 0.18], [12.1, 3.97, 5.72], [2.92, 8.82, 11.71], [6.21, 5.38, 9.45], [11.13, 8.64, 2.16], [5.88, 8.47, 9.89], [2.06, 10.71, 2.5], [5.73, 11.41, 10.98], [9.0, 1.4, 11.62], [6.22, 9.21, 12.9], [9.18, 6.4, 1.58], [11.58, 8.5, 8.41], [10.06, 10.73, 3.89], [11.88, 12.0, 5.65], [8.08, 13.01, 9.75], [5.21, 11.6, 2.49], [11.72, 2.58, 10.99], [0.75, 1.42, 2.28], [0.05, 7.49, 3.07], [9.85, 8.62, 13.62], [0.41, 4.71, 9.65], [4.89, 3.27, 7.06], [4.76, 6.52, 11.97], [11.71, 6.17, 3.7], [5.52, 1.31, 1.85], [9.34, 9.63, 6.82], [13.0, 2.52, 8.2]], "Zr": [[10.66, 7.19, 10.97], [6.94, 10.86, 8.07], [6.3, 8.31, 6.6], [7.13, 4.02, 1.54], [8.64, 9.57, 10.56], [6.06, 3.45, 4.13], [10.32, 6.51, 6.37], [13.35, 10.36, 3.28], [9.25, 4.57, 10.19], [11.8, 5.36, 8.89], [6.47, 6.29, 3.39], [7.15, 10.75, 5.05], [8.93, 4.54, 4.16], [12.05, 8.93, 5.32], [8.7, 7.78, 4.49], [8.63, 12.78, 6.27], [7.18, 5.44, 6.36], [8.57, 7.24, 8.76], [7.98, 6.79, 11.84]]}}, "density": {"method": "The volume that VASP's r²SCAN gave after the learned potential's quench.", "known_error": "Against 31 measured amorphous metals it was 3% high on average, and its root-mean-square error in a change was 9%.", "g_per_cm3": 2.39}, "resistivity": {"method": "Calculated by the Kubo–Greenwood formula, in r²SCAN without spin, by our plane-wave PAW DFT code, at 500 eV on a shifted 3×3×3 mesh. The formula's delta function is broadened to a half-width of 0.1 eV at 1/e of its height. The conductivity is averaged over the axes. The structure is VASP's relaxed one, with no thermal motion, so the temperature enters only by the Fermi function. Spin–orbit coupling, localisation beyond the cell, and a real sample's impurities, voids and surfaces are left out.", "known_error": "It narrowly missed our bar on 93 measured amorphous metals with under 40% of Mn, Fe and Co. It was about 10% low on average, and the root-mean-square error of the logarithm was 26% (32% among films), against 53% for one constant. By a split made afterwards, the 71 that are based on transition metals give 21% against 28%, with 83% of clearly different pairs in the right order, where our bar is 85%. All ten that measure over 300 µΩ cm came out at 0.4 to 0.7 of that. Only one of the 93 held nitrogen, and none was a boride or phosphide of an early transition metal.", "at_300_k_microohm_cm": 138.0, "at_other_broadenings_microohm_cm": {"0.05 eV": 138.0, "0.2 eV": 137.0, "0.4 eV": 141.0}, "notes_on_the_results": {"cautions": ["Among the checked alloys that were calculated at 100 to 200 µΩ cm, one constant did as well as this method (22%), so a small difference from another such alloy may not be real."]}}, "density_of_states": {"method": "Our sums over the same levels, in r²SCAN without spin, by our plane-wave PAW DFT code, each broadened by exp(−x²/s²) with s = 0.15 eV, and counting both spins.", "known_error": "It wasn't checked against measurements. A measured Sommerfeld coefficient is larger than the bare one, by the electrons' coupling to vibrations and spins.", "at_the_fermi_level_per_ev_and_atom": 0.84}, "notes_on_the_results": {"caution": ["Some or all of this alloy's cells have partly unmixed, into domains about as wide as a cell. So the values can depend on the cell's size, and needn't be a uniform glass's."]}, "run_times": ["r²SCAN ground state and Kubo–Greenwood sums in our DFT code (100 atoms): 398 s on 16 vCPUs (AMD EPYC)."]}